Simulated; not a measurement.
{"formula": "NbFe2Pt3", "space_group": "P4/mmm", "property": "magnetocrystalline anisotropy and orbital moments", "method": {"name": "r²SCAN with spin–orbit coupling, in the projected form, by second variation, summed by tetrahedra", "program": "dft", "known_error": "On 20 ferromagnetic metals in our tests, given their measured structures and orders, it had the measured easy direction for 16 and the anisotropy constant within a factor of two for 10, but another order can reverse its sign. r²SCAN has no unique form for spins that can tilt. On 60 random magnets with small cells, in the DFT code but with smearing, older PAW data and coarser k-meshes, the spin–orbit part in its multicollinear form, which we trust less, differed from the projected form's by a median of 21%, and had the other sign for 6. In the projected form, second variation came within 10% of self-consistent runs for 56 of the 58 of those that had both."}, "notes": ["With so heavy an element, second variation can be a third off a self-consistent result.", "The anisotropy is for 0 K, and includes the dipolar energy. We haven't tested the orbital moments against measurements.", "An element's sites are numbered as they come in the structure.", "The remaining notes are on the crystal's structure and ground state.", "r²SCAN puts the magnetic metals Cr, Fe and Co too low in energy beside many of their compounds, so one that has been made can seem unstable, most of all where that element is among its competing phases.", "r²SCAN can give a metal moments that are too large, or that the real one lacks, and can choose the wrong order."], "values": {"anisotropy_constant_MJ_per_m3": 4.01, "anisotropy_energy_meV_per_magnetic_atom": 1.1, "easy_axis": "c", "direction_is_clear_of_the_k_point_error": true, "orbital_moments_μB": {"spins along c": {"Fe": 0.057, "Pt2": 0.039}, "spins along a": {"Fe": 0.059, "Pt2": 0.039}}}, "structure": {"cell": {"a": 2.774, "c": 11.44}, "sites": [["Nb", "1a", 0, 0, 0], ["Fe", "2g", 0, 0, 0.3406], ["Pt", "1d", 0.5, 0.5, 0.5], ["Pt", "2h", 0.5, 0.5, 0.1778]], "relaxed_in": "r²SCAN", "starting_structure": "a calculated one from the Alexandria database"}, "ground_state": {"method": "r²SCAN", "program": "dft", "energy_above_hull_meV_per_atom": 50, "magnetic_order": "antiferromagnetic"}, "notes_on_the_results": {"notes": ["In the calculated order, spins are parallel out to 2.77 Å, and opposed in all of the Fe–Fe pairs at 3.65 Å and in none at 3.92 Å. The real crystal's pattern can be another.", "Spin–orbit coupling is added to the collinear state by second variation. In r²SCAN the spin moments within atomic spheres are Fe ±3.32, Pt2 ±0.23 μB.", "The easy axis is c. Spins at right angles to it, along a, cost 1.10 meV per magnetic atom more, so K = 4.01 MJ/m³, to within about 0.19 from the k-points and how they are summed.", "In meV per magnetic atom, the energy along a less that along c is made of +1.29 from spin–orbit coupling in second variation with smearing, −0.01 from removing the smearing and −0.18 from the dipolar fields between the atoms (without a sample's shape). Half the change in each element's spin–orbit energy is Nb −0.01, Fe −0.27, Pt +1.68. That splits what two elements cause together equally between them, and would add up to the first part if second order were exact.", "Orbital moments are means over a site's atoms, projected on orthogonalised (Löwdin) atomic orbitals, in second variation, and positive where parallel to the atom's spin.", "The dipolar part is summed over the spin density of the run without spin–orbit coupling. It leaves out each atom's field on itself, taking an atom to be all the points that lie nearest to it.", "In its projected form, r²SCAN sees the spin density only along the direction that is being tested, so a tilt of the spins away from that direction has no exchange field.", "The finest k-mesh has 18,252 points. The directions' energies are summed on it by tetrahedra, which have no smearing but converge more slowly with the k-mesh. The density, the spin and orbital moments and the elements' shares have a Gaussian smearing of 0.1 eV. The PAW data and the cutoff, of 627 eV, are the defaults of the DFT code."]}, "run_times": {"this_property": ["r²SCAN single point (6 atoms, 676 k-points, spin-polarised): 62 s on 4 vCPUs (Intel Xeon).", "NumPy and SciPy, dipolar sum over the spin density: 4 s on 4 vCPUs (Intel Xeon).", "r²SCAN single point with force-theorem magnetic anisotropy, continued from the converged state, 2 runs (6 atoms, 676 k-points, spin-polarised): 10 min (5,408-point k-mesh for the non-self-consistent bands) and 24 min (18,252-point k-mesh for the non-self-consistent bands) on 4 vCPUs (Intel Xeon).", "Together these used 2.3 vCPU-hours."]}}